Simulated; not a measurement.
{"fragment": "TiF4", "formula": "TiF4", "covered_by": "Al*, 24 in the cell, or 17.5 a nm²", "face": "γ-TiAl(110)", "about": "Part of a network of reactions for the thermal atomic layer deposition of TiAl on itself. The slab was cut from the crystal at rev-vdW-DF2's lattice (a = 2.808, c = 4.064 Å), and is 8.4 Å thick, with its lowest 57% of atoms held and Al outermost. Its indices are those of the usual four-atom cell, whose a is √2 times that one. In rev-vdW-DF2 it had the lowest surface energy, by only 1 to 3%, of 8 endings of 5 low-index faces that aren't polar, each in its smallest cell, at chemical potentials midway between those of the film's equilibria with its two neighbouring solids. In rev-vdW-DF2's tests of this slab with Cl, CO and an adatom, a finer k-mesh than the energies' moved an energy of adsorption by up to 0.02 eV (1.3%), a wider cell (where the site was the same) by 0.02 eV (1.4%), and more held layers by 0.09 eV (6.0%), where the percentages are of those energies' mean size. The film is taken to be this form of the crystal, though it may grow in another, or be amorphous. The clean slab has no moment in rev-vdW-DF2, but r²SCAN+rVV10 has a magnetic state that is 5 meV an atom lower, which isn't used.", "method": "Plane-wave PAW DFT in our DFT code. rev-vdW-DF2 made the structures and vibrations, from starts that learned potentials proposed, and r²SCAN+rVV10, optB88-vdW and RPBE are single points on those structures. optB88-vdW is close kin to rev-vdW-DF2, so their agreement shows little. RPBE has no dispersion, so it binds large fragments too weakly, to the slab and to each other. A star marks what is adsorbed. Energies are electronic, with no zero-point energy unless they say so. PET-MAD ran with D3 dispersion. The slab is Al48Ti36, with its lowest 48 atoms held, in a cell of 1.37 nm² by 27.5 Å, with a dipole correction. Its k-mesh is 2×2 shifted for structures and 3×3 for energies, which are extrapolated from a Gaussian smearing of 0.2 eV. Each energy had a search for lower electronic states. rev-vdW-DF2's also tested for a magnet, and the other methods have spin only where it found one. In a bond or a structure the slab's atoms are marked (s) and the layer's (l), and z is from the slab's highest atom under the layer alone. Atoms count as bonded within 1.22 times the sum of their covalent radii plus 0.1 Å, and hollows of different stacking aren't told apart. Wavenumbers are with the slab held still, so by the reduced mass the stretch of a bond to one of its atoms is too low, by up to about half where that atom is much the lighter. The layer is held still too, so the stretch of a heavy atom's bond to one of its light atoms can be several times too low. The layer serves as the surface. Its atoms stay near their places in the lowest arrangement found in which all touch the slab, and none of the slab's moves by over about 1.8 Å. Each energy is taken against that layer alone. Whatever the equation names is added to the whole layer. Whether such a layer would form, or last at a process's temperature, isn't tested here.", "the_layer_alone_in_rev-vdW-DF2": {"copies_by_their_bonds": {"Al to 4 Al and 1 Ti": 12, "Al to 1 Al": 12}, "contacts_of_bonding_length_between_copies": {"Al–Al": 72}}, "known_errors": ["Against 9 binding energies of H, O and small molecules on Ru, Rh and Ir, derived from measurements, the mean absolute error was 0.33 eV (29% of the mean size) in rev-vdW-DF2, 0.49 (43%) in r²SCAN+rVV10, 0.33 (29%) in optB88-vdW and 0.29 (25%) in RPBE. In rev-vdW-DF2, all of them were too strong. RPBE's error is mostly that of NH₃ and two alkanes, which it binds too weakly or not at all. In rev-vdW-DF2, 7 differences between them of over 0.2 eV (0.61 on average) were 25% off, and 100% had the right sign. So rev-vdW-DF2 missed our pass mark (0.2 eV and 25%, with differences under 50% off and 85% right in sign). Trends between faces are barely tested. No measured case had a halogen, a precursor or a large ligand, or was on Mo or a compound.", "In all 26 whole reactions that were checked against tabulated enthalpies (of metal halides, carbonyls and RuO₄), all four methods put the way from the gaseous precursor to the film too far uphill, by a mean 1.6 to 1.9 eV a molecule (47% to 57% of the mean size). Their spread doesn't show this error, and how it's shared among the steps is unknown.", "That check is of clean faces. Among spectators only two values were checked, water's binding among O on Ru and CO's barrier to burning among O on Rh (with 0.44 of a layer, against the measured 0.5), and the mean absolute error was 0.18 eV (20% of the mean size) in rev-vdW-DF2, 0.33 (37%) in r²SCAN+rVV10, 0.18 (21%) in optB88-vdW and 0.27 (30%) in RPBE. These are too few for a pass.", "A lower arrangement may exist. A fragment that is no step's reactant has seldom had such a start.", "Of 161 random states and tops on covered faces, a search twice as long from another seed found one lower by over 0.1 eV for 29 (18%), by 1.12 eV at most, and only a higher one for 25. It found one for 1 of the 2 that had none.", "In 14 random cases with no spin in the narrower cells, VASP's r²SCAN+rVV10 gave the saddles' heights over their two ends within 0.008 eV of this program's on average (1.0% of their mean size), and 0.04 eV at worst."], "search": "The learned potential PET-MAD relaxed 112 starts, and then 96 changes to the lowest. The starts brought the free molecule down onto the layer, and as that could bond its centre to the surface, 72 more were docked. Another learned potential relaxed the lowest again, with more starts. DFT relaxed 3 of the proposed structures.", "reaction": "TiF4(g) → TiF4*", "its_energy_eV": {"covered": {"rev-vdW-DF2": -1.6, "r²SCAN+rVV10": -2.09, "optB88-vdW": -1.75, "RPBE": -0.49, "range": "1.60 eV, 108% of their mean size (0.49 eV without RPBE)", "signs": "agree"}, "clean": {"rev-vdW-DF2": -2.5, "r²SCAN+rVV10": -2.9, "optB88-vdW": -2.66, "RPBE": -1.49}}, "rise_from_the_clean_face_eV": {"rev-vdW-DF2": 0.9, "r²SCAN+rVV10": 0.81, "optB88-vdW": 0.9, "RPBE": 1.0, "range": "0.19 eV, 21% of their mean size (0.09 eV without RPBE)", "signs": "agree"}, "in_rev-vdW-DF2": {"bonded": "Ti to 5 Al; F to 1 Al (×4)", "bonded_on_the_clean_face": "Ti to 4 Al and 1 Ti; F to 1 Al (×4)", "bonds_to_the_slab_Å": {"Ti1–Al(l)": [2.64, 2.86, 2.87, 2.88, 2.88], "F2–Al(l)": [1.84], "F3–Al(l)": [1.84], "F4–Al(l)": [1.84], "F5–Al(l)": [1.84]}, "own_bonds_Å": {"Ti1–F2": 2.01, "Ti1–F3": 2.01, "Ti1–F4": 2.01, "Ti1–F5": 2.01}, "bader_charge_e": -2.1, "bader_charges_e": {"Ti1": 1.36, "F2": -0.86, "F3": -0.86, "F4": -0.86, "F5": -0.86}, "work_function_eV": {"the_layer_alone": 4.44, "with_it": 4.39}, "structure_Å": "Ti1 0.00 0.00 4.12; F2 -1.45 1.32 4.56; F3 1.45 -1.32 4.56; F4 -1.42 -1.35 4.56; F5 1.42 1.35 4.56; Al(l) -1.98 -1.66 2.84; Al(l) 1.99 -1.61 2.83; Al(l) 1.98 1.66 2.84; Al(l) -1.99 1.60 2.83; Al(l) 0.00 0.00 1.49"}, "run_times": ["a search for a fragment's layers with the learned potential PET-MAD (114 atoms): 3,559 s on 16 vCPUs (AMD EPYC).", "anneals by molecular dynamics, and relaxations with a learned potential, and not DFT (108 atoms): 106 s on one shared H100.", "relaxations with a learned potential, and not DFT, 2 runs (108 to 113 atoms): 1 to 12 s each on one shared H100.", "rev-vdW-DF2 relaxation of a slab in our DFT code, 5 runs (108 to 113 atoms): 40 to 390 s each on 16 vCPUs (AMD EPYC, Intel Xeon).", "rev-vdW-DF2 single point on a slab in our DFT code, with a search for lower electronic states, 4 runs (108 to 113 atoms): 56 to 809 s each on 16 vCPUs (Intel Xeon).", "a search for a fragment's poses with the learned potential PET-MAD (113 atoms): 1,389 s on 16 vCPUs (Intel Xeon).", "r²SCAN+rVV10 single point on a slab in our DFT code, with a search for lower electronic states, 2 runs (108 to 113 atoms): 217 to 340 s each on 16 vCPUs (AMD EPYC, Intel Xeon).", "optB88-vdW single point on a slab in our DFT code, with a search for lower electronic states, 2 runs (108 to 113 atoms): 52 to 220 s each on 16 vCPUs (AMD EPYC, Intel Xeon).", "RPBE single point on a slab in our DFT code, with a search for lower electronic states, 2 runs (108 to 113 atoms): 57 to 77 s each on 16 vCPUs (AMD EPYC, Intel Xeon).", "rev-vdW-DF2 force constants of an adsorbate by finite differences in our DFT code (113 atoms): 670 s on 16 vCPUs (Intel Xeon)."]}